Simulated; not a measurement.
{"formula": "Ca2PtGe3", "space_group": "Cm", "property": "plasma frequency and Fermi velocity", "method": {"name": "r²SCAN", "program": "The DFT code and BoltzTraP2 26.3.1", "known_error": "In our tests on 28 metals, its plasma frequencies missed the measured ones by 13% in the median and were mostly too high, most of all in the magnets Fe and FeSn, at 1.7 and 2.6 times the measured."}, "notes": ["BoltzTraP2 interpolated the bands from 518 irreducible k-points. The sums over the Fermi surface are at 300 K, without spin–orbit coupling. The plasma frequency is Drude's, unscreened. All electrons are taken to have one mean free path λ, which isn't calculated. Correlations that make electrons heavier are left out."], "values": {"plasma_frequency_eV": 2.93, "rms_fermi_velocity_1e5_m_per_s": 5.25, "resistivity_times_mean_free_path_1e-16_ohm_m2": 31.8, "lowest_plasma_frequency_eV": 2.06, "highest_plasma_frequency_eV": 3.53, "resistivity_times_mean_free_path_along_best_axis_1e-16_ohm_m2": 21.5, "resistivity_times_mean_free_path_along_worst_axis_1e-16_ohm_m2": 68.4}, "structure": {"cell": {"a": 10.245, "b": 4.536, "c": 7.265, "beta": 133.42}, "sites": [["Ca", "2a", 0, 0, 0], ["Ca", "2a", 0.1062, 0, 0.6102], ["Pt", "2a", 0.384, 0, 0.577], ["Ge", "2a", 0.3872, 0, 0.2139], ["Ge", "2a", 0.6972, 0, 1.0015], ["Ge", "2a", 0.7201, 0, 0.3981]], "relaxed_in": "r²SCAN", "starting_structure": "a calculated one from the Alexandria database"}, "ground_state": {"method": "r²SCAN", "program": "dft", "energy_above_hull_meV_per_atom": 97, "magnetic_order": "none"}, "notes_on_the_results": {"notes": ["The plasma frequency is 3.53 eV along b, 2.99 at 13° from the normal to the ab plane and 2.06 at 13° from a, with a root mean square of 2.93. On their own k-mesh, these sums have 0.24 states per eV and atom at the Fermi level.", "The resistivity times λ is 21.5 × 10⁻¹⁶ Ω m² along b, 30.0 at 7° from the normal to the ab plane and 68.4 at 7° from a, with a harmonic mean of 31.8.", "The remaining notes are on the crystal's structure and ground state.", "The crystal lies 97 meV per atom above another structure of this formula, one from OQMD in space group P6/mmm."]}, "run_times": {"this_property": ["r²SCAN single point with band energies (6 atoms, 360 k-points, bands at 182 k-points): 54 s on 4 vCPUs (Intel Xeon).", "r²SCAN single point with band energies, 2 runs (6 atoms, 360 k-points): 15 s (bands at 320 k-points) and 28 s (bands at 518 k-points) on 16 vCPUs (Intel Xeon).", "BoltzTraP2, band interpolation and Boltzmann transport, 2 runs (6 atoms, 3 bands): 4 s (182 irreducible k-points) and 6 s (518 irreducible k-points) on 4 vCPUs (AMD EPYC).", "Together these used 16 vCPU-minutes."]}}